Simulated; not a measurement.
{"formula": "Ta4Pt5Sn5", "space_group": "I-4", "property": "electric field gradients and quadrupole couplings", "method": {"name": "r²SCAN", "program": "dft", "known_error": "In our tests on 74 crystals, 83 quadrupole couplings of various elements lay typically 10% from the measured ones, and within 25% four times in five, though small ones can be far off."}, "notes": ["The gradients are for atoms at rest. Vzz is the tensor's principal value of largest size. A coupling is the size of eQVzz/h, for the isotope's tabulated quadrupole moment Q (Stone, IAEA, INDC(NDS)-0833, 2021). A site's number counts its element's sites in the structure's order.", "Spin–orbit coupling is left out, which can move the gradients at and beside Ta, Pt and Sn. In our tests it moved some heavy elements' by next to nothing, and Bi's in Bi₂Se₃ by over half.", "The remaining notes are on the crystal's structure and ground state.", "In an intermetallic compound, boride, carbide or silicide of a transition metal, the gap in r²SCAN can be too wide as well as too narrow."], "caution": "Some of these results are doubtful; see the notes after them.", "values": {"sites": {"Ta": {"Vzz_1e21_V_per_m2": 3.43, "asymmetry": 0.47, "Vzz_axis": "towards a neighbouring Pt", "isotope": "181Ta", "quadrupole_coupling_size_MHz": 263, "highest_NQR_line_MHz": 55.1}, "Pt1": {"Vzz_1e21_V_per_m2": null}, "Pt2": {"Vzz_1e21_V_per_m2": null}, "Sn1": {"Vzz_1e21_V_per_m2": 11.4, "asymmetry": 0.0}, "Sn2": {"Vzz_1e21_V_per_m2": -11.0, "asymmetry": 0.6}}}, "structure": {"cell": {"a": 9.814, "c": 6.241}, "sites": [["Ta", "8g", 0.0986, 0.1989, 0.2531], ["Pt", "2a", 0, 0, 0], ["Pt", "8g", 0.1087, 0.7154, 0.4742], ["Sn", "2c", 0, 0.5, 0.25], ["Sn", "8g", 0.0867, 0.2209, 0.7592]], "relaxed_in": "r²SCAN", "starting_structure": "a calculated one from the Open Quantum Materials Database"}, "ground_state": {"method": "r²SCAN", "program": "dft", "energy_above_hull_meV_per_atom": 0, "magnetic_order": "none"}, "notes_on_the_results": {"notes": ["In 10²¹ V/m², Vzz comes out as −4.14 (asymmetry 0.00) at Pt1 and +4.14 (asymmetry 0.78) at Pt2. That isn't given as a value, since it's what is left of large parts that cancel, on which our codes have disagreed.", "By Löwdin's projections, Ta's d orbitals hold 3.91 electrons, and dxy + dx²−y² − (dxz + dyz)/2 − dz² is +0.06, with z along the axis of Vzz. These counts move charge from anions to cations, so they compare only between sites with like neighbours, and to about 0.03 electron. A positive imbalance makes Vzz more positive, but uneven p orbitals, which aren't counted, often outweigh it."]}, "run_times": {"this_property": ["r²SCAN single point with electric field gradients (14 atoms, 160 k-points): 52 s on 4 vCPUs (Intel Xeon).", "r²SCAN single point (14 atoms, 160 k-points): 71 s on 4 vCPUs (Intel Xeon).", "Together these used 8.2 vCPU-minutes."]}}